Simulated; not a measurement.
{"formula": "K2Cu3As4O12", "space_group": "C2/m", "property": "refractive index and optical absorption", "method": {"name": "r²SCAN by independent particles, moved to HSE06's gap, without excitons, local fields, phonons or spin–orbit coupling", "program": "dft", "known_error": "We have no test on magnets, and in our tests on 54 other crystals with direct gaps over 1.2 eV, it missed the refractive index measured below the gap by 3% on average."}, "notes": ["The onsets share the error of HSE06's gap. In our tests on nine magnetic oxides of copper, HSE06's gap was always wider than the measured one, by 1.4 eV on average.", "The remaining notes are on the crystal's structure and ground state.", "r²SCAN can choose the wrong magnetic order, or give one to a crystal that really has none."], "caution": "Some of these results are doubtful; see the notes after them.", "structure": {"cell": {"a": 10.397, "b": 5.38, "c": 11.302, "beta": 111.16}, "sites": [["K", "4i", 0.3605, 0, 0.5758], ["Cu", "2a", 0, 0, 0], ["Cu", "4i", 0.2357, 0, 0.2411], ["As", "4i", 0.0811, 0, 0.6915], ["As", "4i", 0.3273, 0, 0.9559], ["O", "4i", 0.0896, 0, 0.358], ["O", "4i", 0.1433, 0, 0.8583], ["O", "8j", 0.1217, 0.2443, 0.1164], ["O", "8j", 0.1455, 0.2551, 0.6457]], "relaxed_in": "r²SCAN", "starting_structure": "a measured one from the Crystallography Open Database"}, "values": {"refractive_index_at_long_wavelengths": 1.83, "electronic_permittivity": 3.35, "refractive_index_at_589_nm": 1.88, "refractive_index_at_589_nm_by_polarisation": {"at 20° from c": 1.76, "at 41° from a": 1.89, "along b": 1.97}, "birefringence_at_long_wavelengths": 0.175, "birefringence_at_589_nm": 0.207, "abbe_number": 24, "onset_of_direct_absorption_at_1_per_μm_eV": 3.68, "onset_above_band_gap_eV": 0.1, "onset_of_direct_absorption_at_10_per_μm_eV": 3.94, "direct_absorption_at_589_nm_per_μm": 0, "efficiency_of_an_ideal_solar_cell_0.5_μm_thick_by_direct_absorption_percent": 0.5}, "ground_state": {"method": "r²SCAN", "program": "dft", "energy_above_hull_meV_per_atom": 0, "magnetic_order": "antiferromagnetic"}, "notes_on_the_results": {"notes": ["Every transition is moved up by 2.12 eV, which makes the least direct gap 3.68 eV, as in HSE06. The band gap in HSE06 is 3.58 eV, and without phonons nothing is absorbed between the two.", "The transition across r²SCAN's least direct gap is forbidden or nearly so: its Kane energy 2|p|²/m is under 0.01 eV. No transition at that point up to 3.0 eV higher has a mean Kane energy of 1 eV.", "Some polarisation reaches 1 per μm at 3.68 eV, and at 3.82 eV all of them do, a spread of 0.14 eV. The first polarisation lies at 24° from c and the last at 35° from c, 17° apart.", "Up to 11 eV, the mean ε₂, smoothed, has peaks of 1.5 at 4.1 eV, 1.0 at 5.1 eV, 1.6 at 6.3 eV and 2.8 at 8.4 eV.", "The shift exceeds the gap that it corrects, so the strength of the absorption near the edge is uncertain. Where that absorption is strong, the index is uncertain too, even at long wavelengths. In a magnet one shift for all transitions is crude, and those within an ion's own shell, which colour many such crystals, are missing. Its magnetic order, with its orbitals, has less symmetry than the given structure, and so adds to any difference between polarisations. Domains, or warmth, would average that part out. Local fields, which are strong in a molecule or a molecular ion, would lower the index most along its bonds, and can halve the birefringence.", "The remaining notes are on the crystal's structure and ground state.", "Without a U, the gap in r²SCAN of a compound with moments on an open d shell can be several times too narrow."]}, "run_times": {"this_property": ["HSE06 single point with band energies (42 atoms, 16 k-points, bands at 6 k-points, spin-polarised): 1.9 min on 32 vCPUs (AMD EPYC).", "r²SCAN single point with independent-particle optics, 2 runs (42 atoms, 96 k-points, spin-polarised): 3.0 min (1 k-point for the optics, 60 empty bands) and 1.7 h (126 empty bands) on 16 vCPUs (AMD EPYC).", "Together these used 29 vCPU-hours."]}}